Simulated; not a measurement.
{"formula": "Cm2O2(CN2)", "space_group": "P-3m1", "property": "effective masses", "method": {"name": "r²SCAN without spin–orbit coupling or phonons, as the bare bands' conductivity masses, averaged over each edge's carriers at 300 K", "program": "The DFT code and BoltzTraP2 26.3.1"}, "notes": ["A carrier's mass is the harmonic mean over directions.", "The distance to the next band is the least at one k-point, among the states within 0.1 eV of the edge.", "The masses are averaged over magnetic domains.", "The moments are held in their order, which a real crystal may have lost at 300 K. Another order, even of nearly the same energy, can halve or double a heavy mass.", "In reality an actinide's 5f bands are much changed by spin–orbit coupling and by correlation, which are left out, so the figures for any edge that is made of them are only a rough guide.", "The remaining notes are on the crystal's structure and ground state.", "Nearly all the compounds of Cm from which the hull is built are copies of like elements' compounds, so a missing competing phase is likelier than usual.", "The gap in r²SCAN is typically 20 to 30% too narrow, by our tests.", "With spin–orbit coupling a gap in r²SCAN is usually too narrow, so it needn't be nearer the real one than the gap without.", "r²SCAN can choose the wrong magnetic order, or give one to a crystal that really has none."], "caution": "Some of these results are doubtful; see the notes after them.", "structure": {"cell": {"a": 3.859, "c": 8.29}, "sites": [["Cm", "2d", "1/3", "2/3", 0.3192], ["C", "1a", 0, 0, 0], ["O", "2d", "1/3", "2/3", 0.6021], ["N", "2c", 0, 0, 0.1482]], "relaxed_in": "r²SCAN", "starting_structure": "a calculated one, made by putting other elements into a structure from the Materials Project or the Crystallography Open Database, with its cell estimated from like compounds, by learned potentials and a fit to DFT's volumes"}, "values": {"electron_mass_mₑ": 1.7, "electron_masses_by_direction_mₑ": {"in the ab plane": 1.6, "along c": 2.2}, "electron_density_of_states_mass_mₑ": 1.2, "effective_density_of_conduction_states_at_300_K_per_cm3": 3.5e+19, "distance_to_the_next_conduction_band_of_its_spin_eV": 0.13, "hole_mass_mₑ": 3.7, "hole_masses_by_direction_mₑ": {"in the ab plane": 3.4, "along c": 4.6}, "hole_density_of_states_mass_mₑ": 6.4, "effective_density_of_valence_states_at_300_K_per_cm3": 4.1e+20, "distance_to_the_next_valence_band_of_its_spin_eV": 0.0}, "ground_state": {"method": "r²SCAN", "program": "dft", "energy_above_hull_meV_per_atom": 0, "magnetic_order": "antiferromagnetic"}, "notes_on_the_results": {"notes": ["The magnetic cell is twice as large as the crystal's primitive cell. That folds the bands, so the next band can be the same one, brought from another wavevector."], "on_the_method": {"known_error": "We have no test on magnets or on bands as narrow as its holes', whose masses depend strongly on the functional, and whose real carriers often hop as small polarons."}}, "run_times": {"this_property": ["r²SCAN single point with band energies, 6 runs (14 atoms, 288 k-points, spin-polarised): from 35 s (bands at 69 k-points) to 69 s (bands at 320 k-points) on 16 vCPUs (Intel Xeon), summing to 5.5 min.", "BoltzTraP2, band interpolation and Boltzmann transport (14 atoms, 18 bands, 591 irreducible k-points): 11 s on 4 vCPUs (AMD EPYC).", "Together these used 89 vCPU-minutes."]}}